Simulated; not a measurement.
{"formula": "La5As4Te", "space_group": "C2/m", "property": "optical response and colour of a metal", "method": {"name": "r²SCAN+rVV10", "program": "dft", "known_error": "In our tests on 21 metals, its reflectance near 633 nm missed the measured one by 4 percentage points in the median, but by 19 to 28 in copper, TiN and AuAl₂, and in an earlier test by 38 in VN."}, "notes": ["The spectrum is that of independent particles, without local fields or spin–orbit coupling. The free electrons' damping isn't calculated, but taken as 0.1 eV. The transitions between bands are smeared by 0.1 eV, and their lifetimes, which would smooth peaks and dips, are left out.", "A reflectance is a flat surface's at normal incidence, and the colour is that of its mirror reflection in daylight. They and ε are means over polarisations. The film is free-standing and has that mean ε, and the sunlight is AM1.5G. The sphere is far smaller than the wavelength, and a value for a range is a mean over photon energy.", "r²SCAN+rVV10 misplaces the f levels of La, so the transitions from or to them are unreliable.", "The lowest plasmon is taken as the first energy at which ε₁ rises through zero with an ε₂ under 2, or under 5 if that zero is sharp. The strongest peak of energy loss can lie far higher."], "values": {"unscreened_plasma_energy_of_free_electrons_eV": 2.89, "least_unscreened_plasma_energy_over_polarisations_eV": 2.73, "polarisation_of_plasmon_and_onset": "none, as they are those of the mean ε", "lowest_plasmon_eV": 0.92, "interband_onset_eV": null, "width_of_clear_window_above_plasmon_eV": 0.52, "reflectance_percent": {"450 nm": 32, "550 nm": 32, "633 nm": 34, "650 nm": 34}, "permittivity_at_633_nm": {"ε1": 10, "ε2": 7.6}, "interband_ε2": {"0.5 eV": 0.82, "0.75 eV": 0.24, "1 eV": 0.15, "1.25 eV": 0.21, "1.5 eV": 1.6, "2 eV": 7.7, "3 eV": 8.3, "5 eV": 8.2}, "colour_CIELAB": {"L*": 64, "a*": 2, "b*": 1, "C*": 2}, "sunlight_absorbed_by_an_opaque_piece_percent": 67, "daylight_through_a_10_nm_film_percent": 46, "width_of_hyperbolic_range_eV": 0.0, "absorption_of_a_small_sphere_in_water_um2_per_um3": {"400 to 700 nm": 9.5, "700 to 1350 nm": 2.1}, "mean_interband_ε2_from_800_to_2500_nm": 0.45}, "structure": {"cell": {"a": 14.628, "b": 4.395, "c": 10.812, "beta": 119.63}, "sites": [["La", "2a", 0, 0, 0], ["La", "4i", 0.2052, 0, 0.8121], ["La", "4i", 0.3923, 0, 0.6093], ["As", "4i", 0.2031, 0, 0.2983], ["As", "4i", 0.4026, 0, 0.1031], ["Te", "2c", 0, 0, 0.5]], "relaxed_in": "r²SCAN+rVV10", "starting_structure": "a guess, made by putting other elements into another crystal's structure, and relaxing or resizing it with learned potentials"}, "ground_state": {"method": "r²SCAN+rVV10", "program": "dft", "energy_above_hull_meV_per_atom": 0, "magnetic_order": "none"}, "notes_on_the_results": {"notes": ["The free electrons' plasma energy is 2.89 eV (3.0 along b, 2.9 at 5° from a and 2.7 nearly perpendicular to the ab plane). With the transitions between bands, the lowest plasmon lies at 0.92 eV, where the mean ε₁ rises through zero and ε₂, with the free electrons' part, is 1.2.", "Up to 8 eV, the mean ε₂ of the transitions between bands has local peaks of 11 at 4.2 eV and 10 at 6.0 eV. It is already over 1 at 0.3 eV, the lowest energy that is looked at, so no onset is given. But it falls under 1 higher up. Counting only energies below 5 eV, it stays there longest from 0.47 eV, and that stretch ends at 1.44 eV. It stays under 1 from the plasmon up to 1.44 eV, which is a clear window of 0.52 eV.", "Between 0.5 and 5 eV, a small sphere of it in water absorbs with its most prominent peak at 0.81 eV, where its cross-section for each volume is 49 μm² per μm³ and ε is −3.3 + 1.6i. The sphere's plasmon needs ε₁ near −3.5 and a small ε₂.", "From 5.98 eV to 6.08 eV, ε₁ is negative for one polarisation and positive for another. But to count as hyperbolic it has to be larger in size than ε₂ in both, and no such range is 0.05 eV wide. Within that stretch it comes nearest at 6.03 eV, where ε is −0.42 + 9.9i nearly perpendicular to the ab plane and 0.47 + 10i along b."]}, "run_times": {"this_property": ["r²SCAN+rVV10 single point with independent-particle optics (10 atoms, 200 k-points, 100-point k-mesh for the optics, 209 bands, k·p interpolation between the k-points): 68 s on 16 vCPUs (AMD EPYC)."]}}